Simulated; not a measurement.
{"step": "CH3CCH* → CH3CC* + H*", "face": "CoSi₂(111)", "about": "Part of a network of reactions for the thermal atomic layer deposition of CoSi2 on itself. The slab was cut from the crystal at rev-vdW-DF2's lattice (a = 5.349 Å), and is 10.7 Å thick, with its lowest 50% of atoms held and Si outermost. In rev-vdW-DF2 it had the lowest surface energy of 18 endings of 9 low-index faces that aren't polar, each in its smallest cell, at chemical potentials midway between those of the film's equilibria with its two neighbouring solids. In rev-vdW-DF2's tests of this slab with Cl, CO and an adatom, a finer k-mesh than the energies' moved an energy of adsorption by up to 0.02 eV (1.6%), a wider cell (where the site was the same) by 0.01 eV (1.2%), and more held layers by 0.09 eV (7.5%), where the percentages are of those energies' mean size.", "method": "Plane-wave PAW DFT in our DFT code. rev-vdW-DF2 made the structures and vibrations, from starts that learned potentials proposed, and r²SCAN+rVV10, optB88-vdW and RPBE are single points on those structures. optB88-vdW is close kin to rev-vdW-DF2, so their agreement shows little, and RPBE has no dispersion, so it binds large fragments too weakly. A star marks what is adsorbed. Each fragment is alone in its cell on a clean face, where a film that grows is crowded and rough. Energies are electronic, with no zero-point energy unless they say so. The slab is Co36Si72, with its lowest 54 atoms held, in a cell of 1.12 nm² by 27.5 Å, with a dipole correction. Its k-mesh is 2×2 shifted for structures and 3×3 shifted for energies, which are extrapolated from a Gaussian smearing of 0.2 eV. Each energy had a search for lower electronic states. rev-vdW-DF2's also tested for a magnet, and the other methods have spin only where it found one. Wavenumbers are with the slab held still, so by the reduced mass the stretch of a bond to one of its atoms is too low, by up to about half where that atom is much the lighter. Reactants and products are each at their lowest found, and apart, from runs that aren't among those timed here. Free molecules and solids were relaxed in rev-vdW-DF2 too, in cells and meshes of their own, and each method has one cutoff for them and the slab. Atoms count as bonded within 1.22 times the sum of their covalent radii plus 0.1 Å, and hollows of different stacking aren't told apart.", "search": "The learned potential PET-MAD began 18 scans and 40 guesses with the bonds half made, and refined the lowest, which it also tried at 24 other places. Another learned potential climbed from 32 copies of the lowest tops. DFT tried 4 of the lowest paths, and a lower one may exist. Moves between sites and conformers are taken to be faster than the step. One calculator jumped between all these structures, which is the likely cause of any warning on its trajectory's energy.", "known_errors": ["Against 15 barriers of small molecules on Ru, Rh, Ir and NiAl, derived from measurements (three are those of functionals that match molecular beams, one of them RPBE), the mean absolute error was 0.41 eV (46% of the mean size) in rev-vdW-DF2, 0.50 (55%) in r²SCAN+rVV10, 0.35 (39%) in optB88-vdW and 0.16 (18%) in RPBE. On average rev-vdW-DF2 put the 7 from the gas 0.56 eV (77%) too low, the 5 splittings on the surface 0.29 eV (31%) too low and the 3 recombinations 0.28 eV (22%) too high. In rev-vdW-DF2, 29 differences between them of over 0.2 eV (0.87 on average) were 58% off, and 86% had the right sign. So rev-vdW-DF2 missed our pass mark (0.2 eV and 25%, with differences under 50% off and 85% right in sign). RPBE met it. Trends between faces are barely tested. No measured case had a halogen, a precursor or a large ligand, or was on Mo or a silicide.", "A random 162 steps were searched again on PET-MAD alone, about three times as hard and from another seed. In rev-vdW-DF2 its top was over 0.1 eV lower (about 14% of a typical barrier) in 24, and that much higher in 11. Only 10 of the lower ones were converged saddles that lead to the products, and those were at most 0.5 eV lower.", "As a test of the program alone, VASP made r²SCAN+rVV10 single points on the same structures for 1099 steps of smaller fragments without spin. Its barriers differed from our DFT code's by a mean 0.004 eV (0.6% of their mean size), and by at most 0.03."], "outcome": "The top is a saddle that was converged on DFT's forces, with a negative curvature along its mode. DFT relaxations from its two sides gave the structures before and after it. Those could stop at 0.05 eV/Å, so either may be a shelf and no true minimum.", "top_above_the_reactants_eV": {"rev-vdW-DF2": 1.67, "r²SCAN+rVV10": 1.72, "optB88-vdW": 1.74, "RPBE": 1.65, "range": "0.09 eV, 5% of their mean size (0.07 eV without RPBE)"}, "top_above_the_free_molecule_eV": {"rev-vdW-DF2": -0.69, "r²SCAN+rVV10": -0.96, "optB88-vdW": -0.54, "RPBE": 0.14, "range": "1.10 eV, 189% of their mean size (0.42 eV without RPBE)", "signs": "differ, but only by RPBE's"}, "reaction_energy_eV": {"rev-vdW-DF2": 0.81, "r²SCAN+rVV10": 0.78, "optB88-vdW": 0.84, "RPBE": 0.77, "range": "0.07 eV, 9% of their mean size (0.06 eV without RPBE)", "signs": "agree"}, "rates": {"about": "By transition-state theory, at kT/h over the highest in free energy of the top and the two sides, with no tunnelling, diffusion or count of equivalent paths. Where two fragments meet, a constant is per site, and is to be multiplied by both coverages. The adsorbate's atoms vibrate harmonically on a rigid slab, with imaginary modes and those under 50 cm⁻¹ raised to that, which understates the entropy of what is loosely bound.", "°C": [200, 300, 400], "forward": {"rev-vdW-DF2_zero_point_change_to_the_top_eV": -0.19, "rev-vdW-DF2_prefactor_over_the_top_at_300_°C_per_s": "1.4e+13", "log10_rate_constant_per_s": {"rev-vdW-DF2": [-2.7, 0.1, 2.2], "r²SCAN+rVV10": [-3.3, -0.3, 1.7], "optB88-vdW": [-3.5, -0.5, 1.6], "RPBE": [-2.5, 0.3, 2.3], "range": [1.0, 0.8, 0.7], "range_without_RPBE": [0.8, 0.6, 0.6]}}, "backward": {"rev-vdW-DF2_zero_point_change_to_the_top_eV": -0.06, "rev-vdW-DF2_prefactor_over_the_top_at_300_°C_per_s": "5.6e+12", "log10_rate_constant_per_s": {"rev-vdW-DF2": [4.2, 5.8, 6.8], "r²SCAN+rVV10": [3.3, 5.0, 6.2], "optB88-vdW": [3.7, 5.3, 6.5], "RPBE": [4.0, 5.5, 6.6], "range": [0.9, 0.8, 0.6], "range_without_RPBE": [0.9, 0.8, 0.6]}}, "from_the_gas": {"about": "Of an ideal gas that is trapped at every collision, and then either leaves or takes this step, on 15 sites a nm².", "collisions_per_site_and_s_at_10_Pa": [13000.0, 12000.0, 11000.0], "log10_chance_per_collision": {"rev-vdW-DF2": [0.0, 0.0, 0.0], "r²SCAN+rVV10": [0.0, 0.0, 0.0], "optB88-vdW": [0.0, 0.0, -0.2], "RPBE": [-5.2, -5.0, -4.8], "range": [5.2, 5.0, 4.8], "range_without_RPBE": [0.0, 0.0, 0.2]}}}, "in_rev-vdW-DF2": {"apart": {"CH3CCH*": "C to 1 Co and 1 Si (×2)", "CH3CC*": "C to 1 Co and 1 Si (×2)", "H*": "H to 1 Co and 1 Si"}, "along_the_path": {"before": {"eV_against_the_top_on_the_structures_mesh": -0.64, "parting_C1–H2_Å": 1.11, "bonded": "C to 1 Co and 1 Si (×2)"}, "top": {"eV_against_the_top_on_the_structures_mesh": 0.0, "parting_C1–H2_Å": 1.45, "bonded": "C to 1 Co and 1 Si (×2); H to 1 Co"}, "after": {"eV_against_the_top_on_the_structures_mesh": -0.73, "parting_C1–H2_Å": 2.62, "bonded": "C to 1 Co and 1 Si (×2); H to 1 Co and 1 Si"}}, "at_the_top": {"bonds_to_the_slab_Å": {"C1–Si(s)": [1.79], "C1–Co(s)": [2.02], "H2–Co(s)": [1.81], "C3–Si(s)": [1.93], "C3–Co(s)": [2.12]}, "own_bonds_Å": {"C1–C3": 1.38, "C3–C4": 1.51, "C4–H5": 1.1, "C4–H6": 1.1, "C4–H7": 1.1}, "bader_charge_e": -1.52, "bader_charges_e": {"C1": -0.97, "H2": -0.03, "C3": -0.64, "C4": 0.04, "H5": 0.03, "H6": 0.02, "H7": 0.02}, "work_function_eV": {"clean": 5.15, "with_it": 4.7}, "d_band_centre_of_the_bonded_atoms_when_clean_eV": -1.26, "largest_move_of_a_slab_atom_Å": 0.29, "wavenumbers_cm-1": "1075i 121 166 179 278 361 384 466 603 806 954 989 1032 1049 1336 1388 1414 1427 2925 2987 3005", "structure_Å": "C1 0.00 0.00 1.11; H2 0.26 -1.39 0.77; C3 -1.29 0.40 1.38; C4 -1.71 1.22 2.57; H5 -1.95 0.54 3.41; H6 -2.62 1.80 2.35; H7 -0.91 1.90 2.90; Co(s) -0.60 1.00 -0.54; Si(s) 1.49 0.03 0.12; Co(s) 1.17 -2.18 -0.58; Si(s) -2.61 -0.17 0.09"}}, "notes": ["No barrier was sought between the gas and its adsorbed state."], "run_times": ["a search for a fragment's poses with the learned potential PET-MAD (115 atoms): 814 s on 16 vCPUs (AMD EPYC).", "a search for a step's saddles with the learned potential PET-MAD (115 atoms): 1,866 s on 16 vCPUs (AMD EPYC).", "rev-vdW-DF2 search for a saddle and its ends in our DFT code, with the learned potential PET-MAD choosing the steps, 2 runs (115 atoms): 551 to 1,810 s each on 16 vCPUs (AMD EPYC, Intel Xeon).", "rev-vdW-DF2 relaxation of a slab in our DFT code (108 atoms): 32 s on 16 vCPUs (AMD EPYC).", "rev-vdW-DF2 single point on a slab in our DFT code, with a search for lower electronic states, 3 runs (108 to 115 atoms): 19 to 545 s each on 16 vCPUs (AMD EPYC).", "r²SCAN+rVV10 single point on a slab in our DFT code, with a search for lower electronic states, 2 runs (108 to 115 atoms): 115 to 415 s each on 16 vCPUs (AMD EPYC).", "optB88-vdW single point on a slab in our DFT code, with a search for lower electronic states, 2 runs (108 to 115 atoms): 45 to 86 s each on 16 vCPUs (AMD EPYC).", "RPBE single point on a slab in our DFT code, with a search for lower electronic states, 2 runs (108 to 115 atoms): 34 to 61 s each on 16 vCPUs (AMD EPYC).", "searches for saddles and their ends with a learned potential, and not DFT (115 atoms): 20 s on one shared H100.", "rev-vdW-DF2 force constants of an adsorbate by finite differences in our DFT code, 2 runs (115 atoms): 458 to 557 s each on 16 vCPUs (AMD EPYC)."]}